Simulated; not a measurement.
{"formula": "TaCo2", "space_group": "P6_3/mmc", "property": "magnetic moments under pressure", "method": {"name": "r²SCAN, from cells of slightly less and more volume with the shape and atoms relaxed, at 0 K", "program": "dft", "known_error": "In our tests of r²SCAN on three strongly magnetic metals, the net moment's fall with pressure was within 12% of the measured one in two of them, but three times too small in YFe₂, and in 29 crystals whose d ln m/d ln V was 1 or more, another meta-GGA found no magnetic order in half, and typically differed by a factor of two in the rest."}, "notes": ["The values leave out spin–orbit coupling.", "The remaining notes are on the crystal's structure and ground state.", "r²SCAN puts the magnetic metals Cr, Fe and Co too low in energy beside many of their compounds, so one that has been made can seem unstable, most of all where that element is among its competing phases.", "r²SCAN can give a metal moments that are too large, or that the real one lacks, and can choose the wrong order."], "caution": "Some of these results are doubtful; see the notes after them.", "values": {"log_moment_slope_with_log_volume": 2.63, "hydrostatic_bulk_modulus_GPa": 203}, "structure": {"cell": {"a": 4.784, "c": 7.765}, "sites": [["Ta", "4f", "1/3", "2/3", 0.0585], ["Co", "2a", 0, 0, 0], ["Co", "6h", 0.8298, 0.6596, 0.25]], "relaxed_in": "r²SCAN", "starting_structure": "a calculated one from the Materials Project"}, "ground_state": {"method": "r²SCAN", "program": "dft", "energy_above_hull_meV_per_atom": 38, "magnetic_order": "ferromagnetic", "kind_of_order_is_decided_in_this_method": false}, "notes_on_the_results": {"notes": ["With 2% less and more volume (steps of 0.02 in ln V), and the shape and atoms relaxed, in the same magnetic order, the pressure changes by +4.21 and −3.90 GPa, which is a bulk modulus of 203 GPa. Each 1% of volume changes a by 0.32% and c by 0.36%.", "The integral of the spin density's size, which is 1.24 μB per atom, changes by −5.37% when squeezed and by +5.17% when stretched, so d ln m/d ln V is 2.63. The net moment changes by −0.187 and +0.173 μB per formula unit.", "Its elastic constants didn't settle whether the structure is mechanically stable, and these results are for it with its symmetry kept.", "The remaining notes are on the crystal's structure and ground state.", "Another structure of this formula, one built by analogy in space group I4/mmm, lies 16 meV per atom below the crystal.", "The magnetic order is undecided, since the lowest states are too close to rank with confidence."]}, "run_times": {"this_property": ["r²SCAN relaxation in a fixed cell, 7 runs (12 atoms, 847 k-points, spin-polarised): from 26 s (1 step) to 2.3 min (4 steps) on 16 vCPUs, summing to 12 min."]}}